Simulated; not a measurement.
{"material": "amorphous Si₃N₄", "defect": "C in place of Si", "method": "These results are calculated by density functional theory, in the hybrid HSE06 unless a key names another functional. The film is modelled by 6 periodic cells, with no surface, which were chosen from 32 for a low energy, a wide gap and few dangling bonds. First learned NEP potentials quenched them from the melt at about 20 K/ps and a chosen density, with springs against gas molecules, and the learned PET-MAD-S 1.6 annealed those. r²SCAN then aged each by keeping whichever of over 100 local disturbances lowered it, and r²SCAN+rVV10 relaxed it to zero stress. Plain r²SCAN then relaxed its atoms once more. Each site is a random Si atom of a cell. The film only relaxes about the defect, and isn't melted or annealed with it, so an impurity that was there during growth may be bonded otherwise. Our plane-wave PAW DFT code relaxed each charge at fixed volume and spin, first in r²SCAN (500 eV) from distorted starts and from the neighbouring charges' structures, and then in HSE06 (450 eV) from the best of those, at Γ. Spin–orbit coupling and zero-point motion are left out. Charged cells have Kumagai and Oba's correction, and vertical levels that of Gake et al., both in our own code, with the film's dielectric constants from perturbation theory in r²SCAN, at Γ in one to three of its cells.", "known_error": "In our tests, mostly on vacancies, H and main-group guests in oxides and nitrides, a site's thermodynamic level in HSE06 moved by 0.05 eV in VASP at the same structures (root mean square), by 0.2 in a cell four times as large, and by 0.2 with 60% more starts, which moved a mean of six sites by 0.1. Most hardly moved, and a few by 1 eV or more. Those starts moved HSE06's vertical levels by 0.4 eV, and formation energies in both HSE06 and r²SCAN by 0.2, apart from two sites in Si₃N₄. Where we compared them, HSE06's gaps of such cells lay from about 1.5 eV under measured ones (SiO₂ and AlN) to about 1 over (Nb₂O₅), so whether a level near an edge is in a real film's gap isn't settled.", "check_against_measurements": "We found no measured level of an identified defect in an amorphous nitride. In HSE06, eleven vertical levels in amorphous oxides were 0.9 eV from measured absorption, photoemission and detrapping energies (root mean square), which misses our bar of 0.6, though an absorption also has the attraction that these leave out. The error in a change was 1.2 eV, against 2.1 for predicting none. HSE06's thermodynamic levels in two silicate glasses failed against redox potentials in melts: under 80% of pairs were in order, and changes were worse than predicting none. A melt compensates each charge and these cells don't, and the errors follow the defect's charge, by about 1 eV for each unit.", "definitions": "A level is the Fermi level at which two relaxed charges are equal in energy, whatever barrier lies between them. A vertical level keeps the atoms of its first charge, and has no attraction between electron and hole. Each method's edges are its own highest filled and lowest empty levels of the same cell with nothing added. They can be tail states, and they and the film's own traps can lie on the miscoordinated atoms that a fast quench leaves. U is the level at which a charge gains an electron less that at which it loses one. It is given only at sites where every carrier is on or beside the defect, and the spin on the C changes in both steps with no bond between anions made or broken, so its mean needn't be the difference of the mean levels. A carrier counts as spread if under about half of it lies in a sphere of 15 atoms' volume. So small a cell can't hold a shallow, hydrogen-like state. A state with no unpaired electron is spin-restricted. Each method has its own state of each charge, which is the lowest that it found, except that one with a spread carrier has to be 0.7 eV lower to count, and one with a carrier trapped elsewhere 0.5 eV. Charges that weren't tried can be lower, as the film itself can trap further carriers. A bond is any contact within 0.45 Å of the covalent radii's sum that no third atom bridges at over 80°. Formation energies have the Fermi level at the method's own valence edge, and exchange atoms with graphite and Si. They leave out what the glass itself gained, where undoing the defect shows a gain. If the C held all the change, its formal valence would be the charge plus 4. An atom's spin or share is that in its Voronoi cell.", "charges_tried": ["+1", "0", "−1", "−2"], "site": "6 of 6", "place_angstrom": [5.75, 5.49, 5.22], "bonds_of_the_Si_that_was_there_in_r2scan": "N at 1.66, N at 1.72, N at 1.76, N at 1.80 Å", "the_host_cells_atoms_by_number_of_bonds_in_r2scan": {"N": {"2": 1, "3": 60, "4": 3}, "Si": {"4": 46, "5": 2}}, "structure_before_relaxing_made_from_the_r2scan_host": {"lattice_angstrom": [[10.866, -0.088, 0.295], [-0.088, 10.494, 0.04], [0.295, 0.04, 10.724]], "positions_angstrom": {"N1": [0.56, 8.47, 8.02], "N2": [6.77, 1.31, 4.65], "N3": [5.46, 4.02, 6.15], "N4": [11.08, 0.32, 6.67], "N5": [6.6, 5.44, 7.87], "N6": [0.58, 2.93, 6.94], "N7": [1.44, 10.17, 0.39], "N8": [7.88, 6.0, 10.3], "N9": [8.5, 2.17, 2.71], "N10": [9.16, 0.1, 4.57], "N11": [7.4, 5.54, 5.11], "N12": [8.8, 4.0, 6.97], "N13": [10.14, 1.67, 0.5], "N14": [2.56, 9.46, 6.2], "N15": [0.53, 8.18, 5.36], "N16": [10.78, 8.97, 2.85], "N17": [2.85, 3.93, 5.92], "N18": [7.27, 5.29, 2.46], "N19": [3.77, 9.6, 8.88], "N20": [6.74, 8.08, 8.52], "N21": [9.9, 2.83, 4.82], "N22": [2.49, 5.02, 10.79], "N23": [3.82, 8.86, 0.98], "N24": [2.73, 0.16, 2.77], "N25": [8.17, 10.1, 2.03], "N26": [4.64, 6.51, 2.17], "N27": [5.17, 9.72, 3.69], "N28": [9.37, 2.07, 8.68], "N29": [5.74, 4.02, 1.01], "N30": [5.74, 1.39, 2.04], "N31": [5.2, 10.49, 7.02], "N32": [3.22, 2.82, 1.86], "N33": [2.08, 2.42, 10.16], "N34": [2.97, 1.57, 7.5], "N35": [4.16, 4.04, 8.75], "N36": [0.48, 3.46, 2.01], "N37": [10.99, 0.88, 2.86], "N38": [0.36, 0.39, 8.91], "N39": [8.87, 3.8, 0.54], "N40": [10.94, 6.4, 10.22], "N41": [3.0, 8.14, 3.52], "N42": [2.31, 6.0, 8.01], "N43": [2.71, 6.46, 5.18], "N44": [4.73, 4.79, 3.91], "N45": [5.19, 7.09, 4.96], "N46": [8.89, 6.88, 6.83], "N47": [2.33, 7.55, 10.11], "N48": [9.02, 7.32, 1.6], "N49": [9.65, 6.61, 4.09], "N50": [7.03, 9.1, 5.88], "N51": [7.68, 1.71, 10.8], "N52": [6.64, 2.66, 8.36], "N53": [9.05, 9.47, 7.54], "N54": [0.88, 6.53, 1.98], "N55": [0.31, 5.39, 5.89], "N56": [9.08, 8.6, 9.98], "N57": [6.46, 8.27, 0.68], "N58": [6.57, 10.36, 9.38], "N59": [4.82, 1.87, 10.21], "N60": [4.96, 6.52, 9.99], "N61": [7.26, 7.85, 3.43], "N62": [4.25, 1.96, 4.33], "N63": [1.7, 2.18, 4.42], "N64": [8.2, 1.24, 6.52], "Si65": [0.89, 9.34, 6.56], "Si66": [2.95, 9.13, 10.43], "Si67": [10.32, 6.74, 5.67], "Si68": [1.88, 3.47, 0.88], "Si69": [6.73, 0.32, 6.06], "Si70": [2.07, 5.41, 6.33], "Si71": [3.76, 9.37, 2.68], "Si72": [10.85, 1.45, 8.01], "Si73": [4.27, 3.53, 5.05], "Si74": [6.41, 1.53, 9.67], "Si75": [9.79, 2.87, 1.7], "Si76": [5.62, 3.99, 7.84], "Si77": [1.17, 6.35, 0.41], "Si78": [3.48, 2.45, 9.13], "Si79": [1.11, 10.22, 2.11], "Si80": [9.62, 10.22, 3.07], "Si81": [3.46, 5.54, 9.41], "Si82": [9.39, 6.96, 10.65], "Si83": [1.24, 7.14, 8.8], "Si84": [5.44, 9.52, 8.44], "Si85": [6.53, 6.42, 9.26], "Si86": [8.01, 6.3, 3.68], "Si87": [8.48, 1.75, 4.43], "Si88": [5.54, 5.07, 2.37], "Si89": [2.92, 1.78, 3.28], "Si90": [7.44, 4.7, 0.83], "Si91": [7.69, 8.43, 1.91], "Si92": [6.12, 8.46, 4.52], "Si93": [4.84, 7.47, 0.77], "Si94": [11.19, 2.34, 3.77], "Si95": [7.95, 5.44, 6.74], "Si96": [9.18, 2.37, 10.31], "Si97": [10.43, 7.3, 2.68], "Si98": [4.79, 2.54, 1.08], "Si99": [10.35, 3.78, 6.24], "Si100": [3.87, 6.66, 3.83], "Si101": [8.17, 2.56, 7.61], "Si102": [7.41, 8.99, 9.97], "Si103": [7.93, 8.29, 7.11], "Si104": [7.45, 1.14, 1.7], "Si105": [10.16, 9.35, 8.9], "Si106": [2.25, 8.09, 5.03], "Si107": [3.48, 10.44, 7.3], "Si108": [5.49, 0.96, 3.66], "Si109": [2.04, 2.47, 6.17], "Si110": [0.99, 1.05, 10.33], "Si111": [9.46, 0.06, 6.2], "C112": [5.75, 5.49, 5.22]}}, "gap_in_hse06_ev": 3.91, "gap_in_r2scan_ev": 3.02, "levels": [{"charges": "+1/0", "above_valence_edge_in_hse06_ev": 0.35, "below_conduction_edge_in_hse06_ev": 3.56, "above_valence_edge_in_r2scan_ev": -0.2, "notes_on_hse06": ["Here a carrier lies mainly on the film's atoms beyond the defect's first neighbours at charge +1, in a trap that the film has anyway or that the defect made."]}, {"charges": "0/−1", "above_valence_edge_in_hse06_ev": 2.42, "below_conduction_edge_in_hse06_ev": 1.49, "above_valence_edge_in_r2scan_ev": 1.74}, {"charges": "−1/−2", "above_valence_edge_in_hse06_ev": 2.03, "below_conduction_edge_in_hse06_ev": 1.88, "above_valence_edge_in_r2scan_ev": 1.39}, {"charges": "0/−2", "above_valence_edge_in_hse06_ev": 2.23, "below_conduction_edge_in_hse06_ev": 1.68, "above_valence_edge_in_r2scan_ev": 1.56}], "vertical_levels": [{"from_charge": "0", "to_charge": "−1", "above_valence_edge_in_hse06_ev": 3.36, "below_conduction_edge_in_hse06_ev": 0.55}, {"from_charge": "−1", "to_charge": "0", "above_valence_edge_in_hse06_ev": 1.28, "below_conduction_edge_in_hse06_ev": 2.64}], "u_by_charge_in_hse06_ev": {"−1": -0.39}, "states_in_hse06": [{"charge": "+1", "unpaired_electrons": 1, "carriers": "some trapped elsewhere in the film", "lowest_of_the_charges_tried_at_fermi_levels": "below 0.35 eV", "formation_energy_in_r2scan_ev": 3.51, "correction_included_in_hse06_ev": 0.13, "bonds_of_the_added_C": "N at 1.31, N at 1.37, N at 1.37 Å", "atoms_with_most_spin": [{"atom": "N45", "spin": 0.77, "from_the_added_atom_angstrom": 2.8, "bonds": "Si at 1.69, Si at 1.72 Å"}], "other_minima": [{"uncorrected_energy_over_this_in_hse06_ev": 0.13, "unpaired_electrons": 1}, {"uncorrected_energy_over_this_in_hse06_ev": 0.53, "unpaired_electrons": 1}], "unpaired_electrons_tried_in_either_method": [1], "starts": {"HSE06": 3, "r²SCAN": 12}, "largest_force_ev_per_angstrom": 0.016, "relaxed_positions_of_atoms_that_moved_over_0.15_angstrom": {"N3": [5.67, 3.83, 6.09], "N11": [7.24, 5.36, 5.12], "N44": [5.27, 4.51, 4.03], "Si100": [3.92, 6.84, 3.85], "C112": [6.16, 4.63, 5.07]}}, {"charge": "0", "unpaired_electrons": 0, "lowest_of_the_charges_tried_at_fermi_levels": "above 0.35 eV and below 2.23 eV", "formation_energy_in_r2scan_ev": 3.31, "bonds_of_the_added_C": "N at 1.30, N at 1.35, N at 1.44 Å", "unpaired_electrons_tried_in_either_method": [0], "starts": {"HSE06": 1, "r²SCAN": 8}, "largest_force_ev_per_angstrom": 0.036, "relaxed_positions_of_atoms_that_moved_over_0.15_angstrom": {"N3": [5.73, 3.34, 6.29], "N11": [7.1, 5.69, 5.05], "N17": [3.01, 3.99, 5.95], "N44": [4.95, 4.94, 4.12], "N45": [5.27, 7.09, 4.73], "N52": [6.78, 2.74, 8.59], "Si73": [4.53, 3.54, 5.21], "Si92": [6.19, 8.59, 4.46], "Si95": [7.76, 5.42, 6.65], "C112": [5.8, 5.91, 4.77]}}, {"charge": "−1", "unpaired_electrons": 1, "carriers": "on or beside the defect", "formation_energy_in_r2scan_ev": 5.05, "correction_included_in_hse06_ev": 0.28, "bonds_of_the_added_C": "N at 1.39, N at 1.39, N at 1.50 Å", "atoms_with_most_spin": [{"atom": "C112", "spin": 0.58}, {"atom": "N45", "spin": 0.15, "from_the_added_atom_angstrom": 1.4, "bonds": "C at 1.39, Si at 1.72, Si at 1.75 Å"}], "other_minima": [{"uncorrected_energy_over_this_in_hse06_ev": 0.31, "unpaired_electrons": 1}], "unpaired_electrons_tried_in_either_method": [1], "starts": {"HSE06": 2, "r²SCAN": 12}, "largest_force_ev_per_angstrom": 0.021, "relaxed_positions_of_atoms_that_moved_over_0.15_angstrom": {"N3": [5.71, 3.28, 6.31], "N11": [7.11, 5.69, 5.09], "N17": [3.01, 3.98, 5.97], "N44": [4.93, 4.93, 4.11], "N45": [5.22, 7.15, 4.8], "N52": [6.78, 2.74, 8.6], "Si73": [4.54, 3.56, 5.2], "Si95": [7.76, 5.42, 6.66], "C112": [5.74, 5.87, 4.95]}}, {"charge": "−2", "unpaired_electrons": 0, "carriers": "on or beside the defect", "lowest_of_the_charges_tried_at_fermi_levels": "above 2.23 eV", "formation_energy_in_r2scan_ev": 6.43, "correction_included_in_hse06_ev": 0.86, "bonds_of_the_added_C": "N at 1.33, N at 1.36, Si at 2.14 Å", "unpaired_electrons_tried_in_either_method": [0, 2], "starts": {"HSE06": 1, "r²SCAN": 15}, "largest_force_ev_per_angstrom": 0.031, "relaxed_positions_of_atoms_that_moved_over_0.15_angstrom": {"N3": [5.67, 3.39, 6.25], "N4": [10.93, 0.23, 6.68], "N11": [7.09, 5.81, 5.22], "N17": [2.98, 3.97, 6.0], "N26": [4.79, 6.58, 2.24], "N27": [5.17, 9.86, 3.61], "N41": [3.16, 8.08, 3.63], "N43": [2.93, 6.53, 5.4], "N45": [5.37, 7.38, 5.09], "N50": [7.06, 9.36, 5.8], "N52": [6.76, 2.72, 8.54], "N53": [8.9, 9.33, 7.49], "Si69": [6.66, 0.51, 6.07], "Si73": [4.49, 3.64, 5.13], "Si92": [6.19, 8.77, 4.43], "Si100": [4.09, 6.58, 3.99], "Si103": [7.69, 8.14, 6.92], "Si111": [9.28, -0.03, 6.22], "C112": [6.43, 6.89, 5.73]}}]}